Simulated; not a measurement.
{"subject": "A step of wet etching: the Ge–O bond of GeH₂(GeH₃)–OH, attacked in water by H₃PO₄, with 3 further water molecules", "context": "The cluster is a free molecule that stands for one site of germanium, with no lattice to hold it. The etchant is met in hot phosphoric acid. Clusters and etchants are crossed systematically, so this needn't be a workable etch, and one step's rate isn't a film's etch rate.", "cluster_smiles": "[GeH3][GeH2:1][OH:2]", "etchant_smiles": "[OH:3]P(O)(O)=O", "numbered_atoms": "1 is the centre, 2 leaves it, and 3 or an atom like it attacks. Protons on N, O, S and halogens are free to move, so the names are of the starting forms.", "total_charge": 0, "method": {"search": "A learned potential (OrbMol-v2), with a correction for the solvent that we fitted to DFT, searched at random for the complexes, intermediates and saddles, with protons passing directly or by way of the other molecules. It kept only paths on which the named etchant breaks the named bond, though a water may bind the centre too, and which leave the cluster's other bonds whole. So an attack by another of the molecules, on another bond or on a capping group may be faster. Most of that search ran on a quicker network that we taught to copy the potential, which then refined the lowest. All structures are closed shells, so no path by way of radicals, or of the solid's own electrons and holes, was searched.", "structures_and_vibrations": "B3LYP-D4 in PySCF, in a C-PCM continuum of water with SMD's radii (but at least 2 Å for metals), then converged the lowest candidates, followed each saddle downhill to both its ends by relaxations in short steps, and gave the vibrations, by differences of its forces. Its basis is def2-SVP on H to F, and def2-TZVP on heavier atoms without the main groups' f functions, with diffuse functions on N, chalcogens and halogens. Every structure, vibration and energy here is from DFT or beyond. ", "energies": "Final energies are single points by PySCF, in the def2-TZVPD basis with density fitting, in SMD's continuum of water at 25 °C, with SMD18's radii for Br and I and at least 2 Å for each metal. Elements past Kr have def2's scalar-relativistic core potentials, and there is no other relativity, no spin–orbit coupling and no counterpoise correction. The second continuum is C-PCM, with 1.2 times the van der Waals radii (1.32 Å for H, and at least 2.4 Å for metals) and no surface tensions. The values in a vacuum are on the same structures. There most ions with two or more negative charges don't bind their last electrons, which only the basis holds in. CCSD(T) is a composite estimate of its basis limit in a vacuum, with ωB97M-V's solvation energy added: Hartree–Fock in quadruple zeta, MP2's correlation extrapolated from triple and quadruple zeta (both by PySCF), and Psi4's DLPNO-CCSD(T) less its local MP2 in triple zeta, with its normal cut-offs, but for a tight one on pairs and looser ones on triples. The bases are jun-cc-pV(n+d)Z for H, B to F and Al to Cl, cc-pwCVnZ for the d block, and aug-cc-pwCVnZ less its highest diffuse shell for the heavier p block, with core potentials from Cu on. The d block's outer cores and the heavier p block's d shells are correlated, and other cores are frozen. On 14 small reactions of ours, the local approximation was 0.014 eV (0.6% of their mean size) from canonical CCSD(T) on average, and at most 0.04 eV (3%), and bound every complex a little too weakly.", "charges_and_bond_orders": "Charges, Wiberg's bond orders (both in intrinsic atomic orbitals) and frontier levels are ωB97M-V's in SMD. Atoms are numbered by their lines in that point's own structure, and angles are in degrees.", "free_energies": "A free energy adds to each method's energy the zero-point and thermal terms of a rigid rotor and harmonic oscillator, with Grimme's free-rotor entropy for soft modes, at 1 mol/L. Each state is the lowest arrangement that was found for it, with no symmetry number or entropy of conformers, so values are for one bond. Changes of conformer and of hydrogen bonds, the moves of protons away from an intermediate's centre or within the reactants' and products' complexes, and a metal's uptake of water are all taken to be fast.", "barriers_and_rates": "The barrier is the largest rise in free energy along the path, from the separate reactants, their complex, or any intermediate that is reached before that rise's top. B3LYP-D4, with estimated thermal terms, judges which minima off the path are so reached. But where such a minimum seemed deep enough to raise the barrier, and its way in lay within about 30 kJ/mol of that top, ωB97M-V at 25 °C settles it for all methods. Every method's barrier is along the path that is lowest by ωB97M-V, which needn't be its own lowest. Rates are Eyring's, with no tunnelling or recrossing. The continuum is that of pure water at 25 °C at every temperature, which is a rough stand-in for a hot or concentrated bath, and its own entropy is counted in the energy. Bringing molecules together costs a gas's entropy here, so a barrier from the separate reactants probably grows too fast with temperature, by roughly 15 kJ/mol in 100 K, and these rates give no reliable activation energy."}, "known_errors": "These calculations missed their check against measurements, in every method. On 31 measured rates of molecules in water, ωB97M-V's barriers are 13 kJ/mol (17%) off on average, which is over a hundredfold in rate. It orders 49 of 53 clearly different pairs of molecules' rates rightly, but its differences are about as far off as the measured ones are large. Against 19 etch rates of Si, Ge and their compounds, each taken as one site's barrier, it's 27 kJ/mol (30%) off, and orders only 16 of 21 clear pairs rightly, so it doesn't predict selectivities. Its 22 activation energies are 30 kJ/mol (51%) too low on average. No molecule tested an oxidation, fluoride's attack on Si, or any bond of Si or Ge but Si–O, and nothing tested HfO₂, ZrO₂, a low-k film or any III–V compound but AlN. In our own tests, three new searches in place of the one, with an earlier and less thorough way of following them up, moved 102 barriers by 4 kJ/mol (6%) on average, 13 of them by over 10, and by at most 26. Converging and vibrating the structures again in a triple-zeta basis on every atom moved 21 smaller cases' barriers by 1.2 kJ/mol (1.4%) on average, and by at most 4. The forces leave out the grid's response. Adding it, on a finer grid, moved 34 structures' free energies by 0.3 kJ/mol on average (0.4% of a typical barrier), and by at most 3.", "separate_reactants": {"about": "The zero of every level is the cluster alone at 1 mol/L, and the etchant together with its waters at 1 mol/L, each in the continuum.", "cluster": {"centre": "Ge2", "centre's_charge": 0.71, "centre's_neighbours": [{"atoms": "Ge2–O1", "group": "OH, which leaves", "length_ang": 1.837, "bond_order": 0.73, "charge": -0.9, "hydrogen_bonds_accepted": 0}, {"atoms": "Ge2–Ge3", "group": "GeH₃", "length_ang": 2.438, "bond_order": 0.96, "charge": 0.25, "angle_from_the_leaving_atom": 110}, {"atoms": "Ge2–H5", "group": "H", "length_ang": 1.545, "bond_order": 0.93, "charge": -0.11, "angle_from_the_leaving_atom": 107}, {"atoms": "Ge2–H6", "group": "H", "length_ang": 1.539, "bond_order": 0.95, "charge": -0.1, "angle_from_the_leaving_atom": 102}], "highest_filled_eV": -9.608, "lowest_empty_eV": 1.107}, "etchant_with_its_waters": {"molecules": "H₃PO₄ + 3 H₂O", "highest_filled_eV": -11.023, "imaginary_modes_counted_as_real_per_cm": ["14i"]}}, "mechanism": "associative: the centre takes a new group, and the bond breaks afterwards", "lowest_path_found": [{"point": "the reactants' complex", "molecules": "H₃PO₄ + Ge₂H₆O + 3 H₂O", "free_energy_at_25_C_kJ_per_mol": {"ωB97M-V": 19.3, "PBE0-D3(BJ)": 13.8, "r²SCAN-D4": 14.1, "LC-ωPBE-D3(BJ)": 17.3, "ωB97M-V in C-PCM": 20.5}, "energy_without_thermal_terms_by_ωB97M-V_kJ_per_mol": -44.0, "centre": "Ge2", "centre's_charge": 0.68, "centre's_neighbours": [{"atoms": "Ge2–O3", "group": "OH, which leaves", "length_ang": 1.869, "bond_order": 0.66, "charge": -0.78, "hydrogen_bonds_accepted": 2}, {"atoms": "Ge2–Ge1", "group": "GeH₃", "length_ang": 2.44, "bond_order": 0.97, "charge": 0.27, "angle_from_the_leaving_atom": 107}, {"atoms": "Ge2–H15", "group": "H", "length_ang": 1.535, "bond_order": 0.95, "charge": -0.08, "angle_from_the_leaving_atom": 102}, {"atoms": "Ge2–H16", "group": "H", "length_ang": 1.54, "bond_order": 0.95, "charge": -0.09, "angle_from_the_leaving_atom": 104}], "imaginary_modes_counted_as_real_per_cm": ["17i"]}, {"point": "saddle 1", "what": "Between the two ends of its descents, Ge2–O8 forms and H22 moves from O9 to O3.", "unstable_mode_per_cm": "274i", "that_mode_mostly_changes": ["O3–H22", "O9–H22"], "free_energy_at_25_C_kJ_per_mol": {"ωB97M-V": 47.7, "PBE0-D3(BJ)": 46.3, "r²SCAN-D4": 43.9, "LC-ωPBE-D3(BJ)": 45.9, "ωB97M-V in C-PCM": 54.1}, "energy_without_thermal_terms_by_ωB97M-V_kJ_per_mol": -8.2, "centre": "Ge2", "centre's_charge": 0.66, "centre's_neighbours": [{"atoms": "Ge2–O3", "group": "OH, which leaves", "length_ang": 1.955, "bond_order": 0.53, "charge": -0.8, "hydrogen_bonds_accepted": 1}, {"atoms": "Ge2–Ge1", "group": "GeH₃", "length_ang": 2.431, "bond_order": 0.97, "charge": 0.26, "angle_from_the_leaving_atom": 100}, {"atoms": "Ge2–O8", "group": "O(P)", "length_ang": 2.458, "bond_order": 0.18, "charge": -1.05, "hydrogen_bonds_accepted": 0, "angle_from_the_leaving_atom": 172}, {"atoms": "Ge2–H15", "group": "H", "length_ang": 1.526, "bond_order": 0.95, "charge": -0.09, "angle_from_the_leaving_atom": 92}, {"atoms": "Ge2–H16", "group": "H", "length_ang": 1.534, "bond_order": 0.95, "charge": -0.08, "angle_from_the_leaving_atom": 101}], "other_changing_bonds": [{"atoms": "O3–H22", "length_ang": 1.314, "bond_order": 0.34}, {"atoms": "O9–H22", "length_ang": 1.128, "bond_order": 0.5}], "other_imaginary_modes_counted_as_real_per_cm": ["19i"]}, {"point": "intermediate 1", "what": "an adduct", "molecules": "Ge₂H₉PO₅ + 3 H₂O", "free_energy_at_25_C_kJ_per_mol": {"ωB97M-V": 9.3, "PBE0-D3(BJ)": 13.0, "r²SCAN-D4": 11.7, "LC-ωPBE-D3(BJ)": 12.0, "ωB97M-V in C-PCM": 2.5}, "energy_without_thermal_terms_by_ωB97M-V_kJ_per_mol": -54.8, "centre": "Ge2", "centre's_charge": 0.65, "centre's_neighbours": [{"atoms": "Ge2–O3", "group": "OH₂, which leaves", "length_ang": 2.503, "bond_order": 0.17, "charge": -0.76, "hydrogen_bonds_accepted": 0}, {"atoms": "Ge2–Ge1", "group": "GeH₃", "length_ang": 2.431, "bond_order": 0.98, "charge": 0.28, "angle_from_the_leaving_atom": 85}, {"atoms": "Ge2–O7", "group": "O(P)", "length_ang": 1.957, "bond_order": 0.51, "charge": -0.97, "hydrogen_bonds_accepted": 0, "angle_from_the_leaving_atom": 173}, {"atoms": "Ge2–H15", "group": "H", "length_ang": 1.529, "bond_order": 0.94, "charge": -0.09, "angle_from_the_leaving_atom": 77}, {"atoms": "Ge2–H16", "group": "H", "length_ang": 1.531, "bond_order": 0.95, "charge": -0.08, "angle_from_the_leaving_atom": 85}]}, {"point": "held point 1", "what": "No lower saddle was found for this part, in which Ge2–O3 breaks. In its place this is the structure relaxed with Ge2–O3 held apart, from which DFT falls to the bonded side when it's let go.", "force_left_on_that_bond_eV_per_ang": 0.07, "free_energy_at_25_C_kJ_per_mol": {"ωB97M-V": 16.2, "PBE0-D3(BJ)": 17.0, "r²SCAN-D4": 18.9, "LC-ωPBE-D3(BJ)": 16.6, "ωB97M-V in C-PCM": 15.0}, "energy_without_thermal_terms_by_ωB97M-V_kJ_per_mol": -36.6, "centre": "Ge2", "centre's_charge": 0.66, "centre's_neighbours": [{"atoms": "Ge2–O3", "group": "OH₂, which leaves", "length_ang": 3.458, "bond_order": 0, "charge": -0.84, "hydrogen_bonds_accepted": 0}, {"atoms": "Ge2–Ge1", "group": "GeH₃", "length_ang": 2.429, "bond_order": 0.98, "charge": 0.3, "angle_from_the_leaving_atom": 90}, {"atoms": "Ge2–O8", "group": "O(P)", "length_ang": 1.882, "bond_order": 0.61, "charge": -0.94, "hydrogen_bonds_accepted": 0, "angle_from_the_leaving_atom": 167}, {"atoms": "Ge2–H15", "group": "H", "length_ang": 1.535, "bond_order": 0.95, "charge": -0.08, "angle_from_the_leaving_atom": 73}, {"atoms": "Ge2–H16", "group": "H", "length_ang": 1.535, "bond_order": 0.94, "charge": -0.09, "angle_from_the_leaving_atom": 68}]}, {"point": "the products' complex", "molecules": "Ge₂H₇PO₄ + 4 H₂O", "free_energy_at_25_C_kJ_per_mol": {"ωB97M-V": -0.7, "PBE0-D3(BJ)": -5.6, "r²SCAN-D4": -3.8, "LC-ωPBE-D3(BJ)": -2.1, "ωB97M-V in C-PCM": 3.2}, "energy_without_thermal_terms_by_ωB97M-V_kJ_per_mol": -65.2, "centre": "Ge2", "centre's_charge": 0.68, "centre's_neighbours": [{"atoms": "Ge2–O3", "group": "OH₂, which leaves", "length_ang": 4.183, "bond_order": 0, "charge": -0.76, "hydrogen_bonds_accepted": 1}, {"atoms": "Ge2–Ge1", "group": "GeH₃", "length_ang": 2.435, "bond_order": 0.97, "charge": 0.28}, {"atoms": "Ge2–O4", "group": "O(P)", "length_ang": 1.871, "bond_order": 0.62, "charge": -0.94, "hydrogen_bonds_accepted": 0}, {"atoms": "Ge2–H15", "group": "H", "length_ang": 1.536, "bond_order": 0.95, "charge": -0.07}, {"atoms": "Ge2–H16", "group": "H", "length_ang": 1.537, "bond_order": 0.94, "charge": -0.09}]}], "barrier": {"at_25_C_kJ_per_mol": {"ωB97M-V": 47.7, "PBE0-D3(BJ)": 46.3, "r²SCAN-D4": 43.9, "LC-ωPBE-D3(BJ)": 45.9, "ωB97M-V in C-PCM": 54.1}, "range_over_the_methods_kJ_per_mol": 10.2, "that_range_as_percent_of_ωB97M-V's_barrier": 21, "by_ωB97M-V_it_runs": "from the separate reactants to saddle 1", "its_parts_by_ωB97M-V_kJ_per_mol": {"energy_in_a_vacuum": -52.9, "the_continuum": 44.6, "zero_point_energy": 2.2, "thermal_enthalpy": -0.4, "minus_T_times_entropy": 54.2}, "the_same_rise_by_the_structures'_B3LYP-D4_kJ_per_mol": 46.9}, "rates": [{"celsius": 25, "barrier_by_ωB97M-V_kJ_per_mol": 47.7, "log10_of_the_rate_per_second_with_1_mol_per_L_of_etchant": {"ωB97M-V": 4.4, "PBE0-D3(BJ)": 4.7, "r²SCAN-D4": 5.1, "LC-ωPBE-D3(BJ)": 4.8, "ωB97M-V in C-PCM": 3.3}, "log10_of_the_dilute_rate_constant_from_the_separate_reactants_by_ωB97M-V_L_per_mol_s": 4.4}, {"celsius": 80, "barrier_by_ωB97M-V_kJ_per_mol": 58.1, "log10_of_the_rate_per_second_with_1_mol_per_L_of_etchant": {"ωB97M-V": 4.3, "PBE0-D3(BJ)": 4.5, "r²SCAN-D4": 4.8, "LC-ωPBE-D3(BJ)": 4.5, "ωB97M-V in C-PCM": 3.3}}, {"celsius": 160, "barrier_by_ωB97M-V_kJ_per_mol": 73.2, "log10_of_the_rate_per_second_with_1_mol_per_L_of_etchant": {"ωB97M-V": 4.1, "PBE0-D3(BJ)": 4.3, "r²SCAN-D4": 4.6, "LC-ωPBE-D3(BJ)": 4.3, "ωB97M-V in C-PCM": 3.4}}], "net_reaction": {"about": "That bond's reaction with the neutral reagent, between separate molecules in the continuum with no explicit water, each at 1 mol/L but for water, which is pure. Against eight measured equilibria, ωB97M-V's net reactions are 28 kJ/mol (109%) too favourable for the four in which HF replaces a borate's OH, and 6 (47%) off on average for the rest.", "smiles": "O=P(O)(O)O + [OH][GeH2][GeH3] >> O + O=P(O)(O)[O][GeH2][GeH3]", "free_energy_at_25_C_kJ_per_mol": {"ωB97M-V": -15.7, "PBE0-D3(BJ)": -14.7, "r²SCAN-D4": -10.6, "LC-ωPBE-D3(BJ)": -17.9, "CCSD(T)": -15.8, "ωB97M-V in C-PCM": -4.5}, "energy_without_thermal_terms_by_ωB97M-V_kJ_per_mol": -34.5}, "other_saddles_or_held_points": {"about": "These are the structures' own B3LYP-D4 energies, with no thermal terms, above the reactants' complex. None is on the paths above.", "list": [{"between": ["the products' complex", "an adduct"], "is_a_saddle": true, "energy_kJ_per_mol": 35.6, "changing_bonds_ang": ["Ge–O 2.48", "O–H 1.19", "O–H 1.22"]}, {"between": ["the reactants' complex", "an adduct"], "is_a_saddle": true, "energy_kJ_per_mol": 52.6, "changing_bonds_ang": ["Ge–O 2.74", "O–H 1.18", "O–H 1.24"]}, {"between": ["the reactants' complex", "the products' complex"], "is_a_saddle": true, "energy_kJ_per_mol": 54.2, "changing_bonds_ang": ["Ge–O 2.02", "Ge–O 2.72", "O–H 1.02"]}]}, "starts_in_the_search": 9246, "series": ["Ge–OH, with H or GeH₃ on the centre, in which what changes is the number of GeH₃ groups on the centre", "GeH₂(GeH₃)–OH with each etchant"], "structures_ang": {"the separate cluster": ["O 1.021 1.671 0.957", "Ge -0.526 0.808 0.470", "Ge 0.019 -1.160 -0.861", "H 1.632 1.067 1.407", "H -1.287 0.465 1.771", "H -1.271 1.908 -0.305", "H 0.928 -2.103 -0.048", "H -1.270 -1.915 -1.242", "H 0.755 -0.741 -2.148"], "the reactants' complex": ["Ge 0.210 2.718 2.408", "Ge -1.605 1.361 1.501", "O -0.987 -0.399 1.388", "O 1.538 -0.635 0.841", "P 2.125 0.201 -0.359", "O 0.999 1.185 -0.841", "O 2.402 -0.830 -1.517", "O 3.359 0.931 0.009", "O -0.832 0.331 -2.438", "O -1.595 -1.749 -0.871", "O 0.741 -2.791 -1.800", "H 1.274 1.784 3.008", "H 0.843 3.581 1.304", "H -0.343 3.636 3.515", "H -2.001 1.655 0.047", "H -2.847 1.261 2.406", "H -1.145 -0.886 2.214", "H 0.548 -0.537 1.042", "H -1.474 -1.312 0.011", "H -2.461 -2.183 -0.853", "H 1.020 -3.553 -1.269", "H -0.438 -0.019 -3.252", "H -1.214 -0.455 -1.973", "H 0.284 0.820 -1.475", "H 1.736 -1.598 -1.615", "H -0.135 -2.517 -1.429"], "saddle 1": ["Ge 1.236 -1.365 -0.043", "Ge 0.931 0.610 -1.427", "O 2.043 1.886 -0.449", "O -2.533 -0.236 -0.762", "P -2.096 -1.040 -1.944", "O -2.270 -2.582 -1.505", "O -3.120 -0.850 -3.175", "O -0.734 -0.818 -2.536", "O 0.882 2.115 1.685", "O 2.099 0.477 3.360", "O -1.547 1.187 1.327", "H 1.445 -2.605 -0.933", "H 2.484 -1.186 0.849", "H 0.011 -1.596 0.858", "H -0.299 1.507 -1.317", "H 1.625 0.625 -2.795", "H 2.947 1.565 -0.300", "H 1.551 0.204 4.114", "H -1.957 -3.218 -2.171", "H -4.056 -0.929 -2.924", "H -0.047 1.743 1.521", "H 1.459 2.034 0.719", "H 2.268 -0.343 2.866", "H 1.322 1.499 2.348", "H -1.818 0.650 0.538", "H -1.826 0.666 2.095"], "intermediate 1": ["Ge -1.282 2.217 -0.146", "Ge -0.255 0.523 -1.556", "O -2.589 -0.329 -1.851", "O 3.643 1.751 -0.015", "P 2.413 0.740 0.000", "O 1.557 0.851 1.218", "O 1.636 0.970 -1.316", "O 3.210 -0.611 -0.083", "O 1.779 -2.690 0.507", "O -2.680 -1.395 0.659", "O -0.143 -1.202 1.784", "H -1.686 1.624 1.213", "H -2.542 2.759 -0.851", "H -0.286 3.371 0.069", "H -0.157 -0.936 -1.111", "H -0.280 0.732 -3.073", "H -3.253 0.372 -1.942", "H 3.393 2.690 -0.065", "H 0.408 -0.392 1.629", "H -2.728 -0.709 -0.945", "H 2.660 -1.445 0.128", "H 1.399 -3.090 -0.291", "H 1.014 -2.276 0.980", "H -3.284 -0.922 1.252", "H -1.786 -1.276 1.061", "H -0.161 -1.326 2.745"], "held point 1": ["Ge -1.932 -0.316 -3.131", "Ge -0.510 -0.328 -1.162", "O 1.837 1.573 -2.845", "O -2.077 -2.977 1.849", "P -1.226 -1.675 1.550", "O 0.214 -1.964 1.785", "O -1.837 -0.595 2.514", "O -1.564 -1.255 0.092", "O 1.791 0.268 1.827", "O -0.511 1.622 2.461", "O 3.147 0.777 -0.540", "H -1.211 0.431 -4.266", "H -3.250 0.399 -2.790", "H -2.218 -1.766 -3.556", "H 0.775 -1.165 -1.235", "H -0.270 1.029 -0.485", "H 1.131 2.187 -2.596", "H -3.036 -2.899 1.701", "H 1.311 -0.598 1.822", "H -1.359 0.311 2.495", "H 2.655 0.598 0.297", "H 2.418 0.215 2.565", "H -0.772 2.162 1.698", "H 0.381 1.260 2.227", "H 3.856 1.387 -0.287", "H 2.259 1.320 -1.991"], "the products' complex": ["Ge -0.258 1.041 2.610", "Ge -1.952 -0.163 1.340", "O -2.345 1.204 -2.595", "O -1.080 -1.346 0.182", "P -0.144 -1.064 -1.036", "O 0.699 0.157 -0.823", "O -1.025 -0.997 -2.330", "O 0.667 -2.377 -1.280", "O -0.563 2.571 -1.075", "O 2.580 -2.772 0.393", "O 2.932 -0.108 0.732", "H 0.853 0.057 3.013", "H 0.331 2.191 1.779", "H -0.926 1.608 3.877", "H -2.784 -1.166 2.153", "H -2.839 0.686 0.415", "H -2.324 1.543 -3.503", "H -1.563 -0.135 -2.460", "H 3.363 -3.168 -0.022", "H -1.774 1.821 -2.065", "H 1.430 -2.567 -0.619", "H -0.048 1.743 -0.919", "H -0.891 2.823 -0.198", "H 2.830 -1.830 0.592", "H 2.713 0.171 1.635", "H 2.116 0.077 0.206"]}, "run_times": ["search by a learned potential (OrbMol-v2) plus a model of solvation (26 atoms): 832 s on 32 vCPUs (AMD EPYC).", "convergence of saddles, with the descents to their ends, by B3LYP-D4 in C-PCM water, in PySCF, 5 runs (26 atoms): 423 to 1,431 s each on 8 vCPUs (AMD EPYC).", "relaxation of the lowest candidates by B3LYP-D4 in C-PCM water, in PySCF, 4 runs (14 to 26 atoms): 237 to 658 s each on 8 vCPUs (AMD EPYC).", "vibrations by B3LYP-D4 in C-PCM water, in PySCF, 5 runs (26 atoms): 457 to 878 s each on 32 vCPUs (AMD EPYC, Intel Xeon).", "def2-TZVPD single points in PySCF, in four functionals in SMD water, and in ωB97M-V also in C-PCM and a vacuum, 9 runs (26 atoms): 463 to 722 s each on 8 vCPUs (AMD EPYC, Intel Xeon).", "search by a learned potential (OrbMol-v2) plus a model of solvation, 3 runs (3 to 9 atoms): 10 to 161 s each on 4 vCPUs (AMD EPYC).", "relaxation of the lowest candidates by B3LYP-D4 in C-PCM water, in PySCF, 4 runs (3 to 17 atoms): 17 to 276 s each on 4 vCPUs (AMD EPYC).", "vibrations by B3LYP-D4 in C-PCM water, in PySCF, 3 runs (3 to 9 atoms): 7 to 104 s each on 4 vCPUs (AMD EPYC).", "search by a learned potential (OrbMol-v2) plus a model of solvation, 2 runs (14 to 17 atoms): 161 to 428 s each on 16 vCPUs (Intel Xeon).", "vibrations by B3LYP-D4 in C-PCM water, in PySCF, 2 runs (14 to 17 atoms): 200 to 212 s each on 16 vCPUs (AMD EPYC).", "def2-TZVPD single points in PySCF, in four functionals in SMD water, and in ωB97M-V also in C-PCM and a vacuum, 5 runs (3 to 17 atoms): 18 to 306 s each on 4 vCPUs (AMD EPYC)."]}